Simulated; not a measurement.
{"formula": "MnNi7As2", "space_group": "I4/mmm", "property": "plasma frequency and Fermi velocity", "method": {"name": "r²SCAN", "program": "The DFT code and BoltzTraP2 26.3.1", "known_error": "In our tests on 28 metals, its plasma frequencies missed the measured ones by 13% in the median and were mostly too high, most of all in the magnets Fe and FeSn, at 1.7 and 2.6 times the measured."}, "notes": ["BoltzTraP2 interpolated the bands from 3731 irreducible k-points. The sums over the Fermi surface are at 300 K, without spin–orbit coupling. The plasma frequency is Drude's, unscreened. All electrons are taken to have one mean free path λ, which isn't calculated. Correlations that make electrons heavier are left out.", "These are the figures of the magnetic order that is given, and can change much with that order.", "The remaining notes are on the crystal's structure and ground state.", "r²SCAN can give a metal moments that are too large, or that the real one lacks, and can choose the wrong order."], "values": {"plasma_frequency_eV": 2.9, "rms_fermi_velocity_1e5_m_per_s": 2.48, "resistivity_times_mean_free_path_1e-16_ohm_m2": 17.3, "lowest_plasma_frequency_eV": 2.75, "highest_plasma_frequency_eV": 2.97, "resistivity_times_mean_free_path_along_best_axis_1e-16_ohm_m2": 15.2, "resistivity_times_mean_free_path_along_worst_axis_1e-16_ohm_m2": 23.6}, "structure": {"cell": {"a": 3.624, "c": 18.891}, "sites": [["Mn", "2a", 0, 0, 0], ["Ni", "2b", 0, 0, 0.5], ["Ni", "4d", 0, 0.5, 0.25], ["Ni", "8g", 0, 0.5, 0.0932], ["As", "4e", 0, 0, 0.3293]], "relaxed_in": "r²SCAN", "starting_structure": "a calculated one from the Alexandria database"}, "ground_state": {"method": "r²SCAN", "program": "dft", "energy_above_hull_meV_per_atom": 49, "magnetic_order": "antiferromagnetic"}, "notes_on_the_results": {"notes": ["The plasma frequency is 2.97 eV in the ab plane and 2.75 along c, with a root mean square of 2.90. On their own k-mesh, these sums have 0.65 states per eV and atom at the Fermi level.", "The resistivity times λ is 15.2 × 10⁻¹⁶ Ω m² in the ab plane and 23.6 along c, with a harmonic mean of 17.3."]}, "run_times": {"this_property": ["r²SCAN single point with band energies, 37 runs (20 atoms, 392 k-points, spin-polarised): from 43 s (bands at 45 k-points) to 1.8 min (bands at 248 k-points) on 16 vCPUs (AMD EPYC), summing to 51 min.", "BoltzTraP2, band interpolation and Boltzmann transport, 5 runs (20 atoms, 34 bands): from 5 s (45 irreducible k-points) to 27 s (1,404 irreducible k-points) on 4 vCPUs (Intel Xeon), summing to 51 s.", "BoltzTraP2, band interpolation and Boltzmann transport (20 atoms, 34 bands, 3,731 irreducible k-points): 87 s on 32 vCPUs (AMD EPYC).", "Together these used 14 vCPU-hours."]}}